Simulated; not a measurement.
{"formula": "ScTiFe4", "space_group": "F-43m", "property": "optical response and colour of a metal", "method": {"name": "r²SCAN", "program": "dft", "known_error": "In our tests on 21 metals, its reflectance near 633 nm missed the measured one by 4 percentage points in the median, but by 19 to 28 in copper, TiN and AuAl₂, and in an earlier test by 38 in VN."}, "notes": ["The spectrum is that of independent particles, without local fields or spin–orbit coupling. The free electrons' damping isn't calculated, but taken as 0.1 eV. The transitions between bands are smeared by 0.1 eV, and their lifetimes, which would smooth peaks and dips, are left out.", "A reflectance is a flat surface's at normal incidence, and the colour is that of its mirror reflection in daylight. They and ε are means over polarisations. The film is free-standing and has that mean ε, and the sunlight is AM1.5G. The sphere is far smaller than the wavelength, and a value for a range is a mean over photon energy.", "These are the figures of the magnetic order that is given, and can change much with that order. The plasma energy and colour can be far off if the moments are false.", "The lowest plasmon is taken as the first energy at which ε₁ rises through zero with an ε₂ under 2, or under 5 if that zero is sharp. The strongest peak of energy loss can lie far higher. Over 8 eV ε₁ often grazes zero, so the plasmon can be many eV wide, and another zero could have counted. Its energy hasn't been tested against measurement.", "The remaining notes are on the crystal's structure and ground state.", "r²SCAN can give a metal moments that are too large, or that the real one lacks, and can choose the wrong order."], "values": {"unscreened_plasma_energy_of_free_electrons_eV": 3.57, "lowest_plasmon_eV": 9.33, "interband_onset_eV": null, "reflectance_percent": {"450 nm": 53, "550 nm": 60, "633 nm": 64, "650 nm": 63}, "permittivity_at_633_nm": {"ε1": -5.9, "ε2": 32}, "interband_ε2": {"0.5 eV": 27, "0.75 eV": 46, "1 eV": 52, "1.25 eV": 33, "1.5 eV": 35, "2 eV": 30, "3 eV": 15, "5 eV": 8.3}, "plasmonic_quality_−ε1/ε2_at_633_nm": 0.19, "colour_CIELAB": {"L*": 82, "a*": 2, "b*": 6, "C*": 7}, "sunlight_absorbed_by_an_opaque_piece_percent": 40, "daylight_through_a_10_nm_film_percent": 20, "absorption_of_a_small_sphere_in_water_um2_per_um3": {"400 to 700 nm": 14, "700 to 1350 nm": 3.7}, "mean_interband_ε2_from_800_to_2500_nm": 40}, "structure": {"cell": {"a": 6.947}, "sites": [["Sc", "4a", 0, 0, 0], ["Ti", "4c", 0.25, 0.25, 0.25], ["Fe", "16e", 0.6251, 0.6251, 0.6251]], "relaxed_in": "r²SCAN", "starting_structure": "a calculated one from the Alexandria database"}, "ground_state": {"method": "r²SCAN", "program": "dft", "energy_above_hull_meV_per_atom": 0, "magnetic_order": "ferrimagnetic"}, "notes_on_the_results": {"notes": ["The mean ε₁ first rises through zero at 0.47 eV, but with an ε₂ of 38 that is too damped to count as a plasmon. The lowest zero that is sharp, or has little loss, is the plasmon at 9.33 eV.", "Up to 8 eV, the mean ε₂ of the transitions between bands has a local peak of 60 at 0.9 eV. It is already over 1 at 0.3 eV, the lowest energy that is looked at, so no onset is given. A clear window, in which it stays under 1 just above the plasmon, is looked for only where the plasmon lies under 5 eV.", "The absorption of a small sphere of it in water has no strong, clear peak between 0.5 and 5 eV, but rises to 63 μm² per μm³ by 5 eV. The sphere's plasmon needs ε₁ near −3.5 and a small ε₂."]}, "run_times": {"this_property": ["r²SCAN single point with independent-particle optics (6 atoms, 1,024 k-points, 57 empty bands, k·p interpolation between the k-points, spin-polarised): 5.2 min on 4 vCPUs (AMD EPYC)."]}}